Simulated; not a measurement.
{"formula": "La2PdPt4Ge3", "space_group": "P-4m2", "property": "optical response and colour of a metal", "method": {"name": "r²SCAN", "program": "dft", "known_error": "In our tests on 21 metals, its reflectance near 633 nm missed the measured one by 4 percentage points in the median, but by 19 to 28 in copper, TiN and AuAl₂, and in an earlier test by 38 in VN."}, "notes": ["The spectrum is that of independent particles, without local fields or spin–orbit coupling. The free electrons' damping isn't calculated, but taken as 0.1 eV. The transitions between bands are smeared by 0.1 eV, and their lifetimes, which would smooth peaks and dips, are left out.", "A reflectance is a flat surface's at normal incidence, and the colour is that of its mirror reflection in daylight. They and ε are means over polarisations. The film is free-standing and has that mean ε, and the sunlight is AM1.5G. The sphere is far smaller than the wavelength, and a value for a range is a mean over photon energy.", "r²SCAN misplaces the f levels of La, so the transitions from or to them are unreliable.", "The lowest plasmon is taken as the first energy at which ε₁ rises through zero with an ε₂ under 2, or under 5 if that zero is sharp. The strongest peak of energy loss can lie far higher. Over 8 eV ε₁ often grazes zero, so the plasmon can be many eV wide, and another zero could have counted. Its energy hasn't been tested against measurement."], "values": {"unscreened_plasma_energy_of_free_electrons_eV": 4.18, "least_unscreened_plasma_energy_over_polarisations_eV": 2.67, "polarisation_of_plasmon_and_onset": "across c", "lowest_plasmon_eV": 13.44, "interband_onset_eV": null, "reflectance_percent": {"450 nm": 42, "550 nm": 50, "633 nm": 51, "650 nm": 52}, "permittivity_at_633_nm": {"ε1": -0.92, "ε2": 16}, "interband_ε2": {"0.5 eV": 63, "0.75 eV": 32, "1 eV": 27, "1.25 eV": 20, "1.5 eV": 17, "2 eV": 15, "3 eV": 9.8, "5 eV": 8.1}, "plasmonic_quality_−ε1/ε2_at_633_nm": 0.06, "colour_CIELAB": {"L*": 75, "a*": -1, "b*": 6, "C*": 6}, "sunlight_absorbed_by_an_opaque_piece_percent": 44, "daylight_through_a_10_nm_film_percent": 31, "width_of_hyperbolic_range_eV": 0.0, "absorption_of_a_small_sphere_in_water_um2_per_um3": {"400 to 700 nm": 19, "700 to 1350 nm": 7.3}, "mean_interband_ε2_from_800_to_2500_nm": 28}, "structure": {"cell": {"a": 4.319, "c": 10.498}, "sites": [["La", "2g", 0, 0.5, 0.2405], ["Pd", "1a", 0, 0, 0], ["Pt", "1c", 0.5, 0.5, 0.5], ["Pt", "1d", 0, 0, 0.5], ["Pt", "2g", 0, 0.5, 0.8559], ["Ge", "1b", 0.5, 0.5, 0], ["Ge", "2g", 0, 0.5, 0.6252]], "relaxed_in": "r²SCAN", "starting_structure": "a calculated one from the Alexandria database"}, "ground_state": {"method": "r²SCAN", "program": "dft", "energy_above_hull_meV_per_atom": 53, "magnetic_order": "none"}, "notes_on_the_results": {"notes": ["The free electrons' plasma energy is 4.18 eV (4.8 across c and 2.7 along c). The plasmon is given for light polarised across c, where the crystal conducts best. That polarisation's ε₁ first rises through zero at 1.59 eV, but with an ε₂ of 14 that is too damped to count as a plasmon. The lowest zero that is sharp, or has little loss, is the plasmon at 13.44 eV.", "For light polarised across c, the ε₂ of the transitions between bands is already over 1 at 0.3 eV, the lowest energy that is looked at, so no onset is given. A clear window, in which it stays under 1 just above the plasmon, is looked for only where the plasmon lies under 5 eV.", "At 633 nm, depending on the polarisation, it reflects 50% across c and 52% along c, a contrast of 2 points.", "The absorption of a small sphere of it in water has no strong, clear peak between 0.5 and 5 eV, but rises to 54 μm² per μm³ by 5 eV. The sphere's plasmon needs ε₁ near −3.5 and a small ε₂.", "From 2.16 eV to 2.71 eV, ε₁ is negative for one polarisation and positive for another, and that is the widest of several such stretches. But to count as hyperbolic it has to be larger in size than ε₂ in both, and no such range is 0.05 eV wide. Within that stretch it comes nearest at 2.41 eV, where ε is −0.96 + 12i across c and 1.0 + 13i along c."]}, "run_times": {"this_property": ["r²SCAN single point with independent-particle optics (10 atoms, 294 k-points, 147-point k-mesh for the optics, 187 bands, k·p interpolation between the k-points): 1.8 min on 4 vCPUs (AMD EPYC)."]}}